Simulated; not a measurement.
{"formula": "Sr4Cu3Zn", "space_group": "Pmm2", "property": "relaxed structure and formation energy", "method": {"name": "r²SCAN", "program": "dft", "known_error": "On alloys and other crystals with few anions or none in our tests, it missed measured formation enthalpies by 0.05 eV per atom and volumes by 1.5% on average. Its competing phases and elements may have used any of our builds. Put on one zero, their energies agreed within 0.13 meV per atom in nine of ten, but about one magnetic run in fifty ended in another state."}, "notes": ["A learned potential took the relaxation's first steps, and DFT finished it. No distortion of lower symmetry was looked for, except any that an order of spins or orbitals brings, so the crystal may be unstable against one.", "The hull is built from a list of measured and predicted phases of these elements, in the same method. Most of those were relaxed by a learned potential and then loosely by DFT, which in a few left the potential's cell as it was.", "In our tests the cohesive energies of 22 transition metals missed by 0.4 eV per atom on average, and a compound carries its elements' errors in proportion.", "The states at the Fermi level are averaged over about 0.1 eV.", "A label such as Sr1 counts that element's sites, in the structure's order.", "The formation energy is relative to fcc Sr (ferromagnetic in r²SCAN, unlike the real metal; the moments lower that metal by about 8 meV per Sr atom), fcc Cu and hcp Zn.", "Our list of phases has no other structure of this formula, so none was compared."], "structure": {"cell": {"a": 4.512, "b": 4.417, "c": 11.674}, "sites": [["Sr", "1a", 0, 0, 0], ["Sr", "1b", 0, 0.5, 0.2868], ["Sr", "1c", 0.5, 0, 0.5035], ["Sr", "1d", 0.5, 0.5, 0.7777], ["Cu", "1a", 0, 0, 0.6893], ["Cu", "1b", 0, 0.5, 0.5912], ["Cu", "1c", 0.5, 0, 0.1945], ["Zn", "1d", 0.5, 0.5, 0.0895]], "relaxed_in": "r²SCAN", "before_relaxation": {"source": "a calculated one from the Alexandria database", "space_group": "Pmm2", "cell": {"a": 4.448, "b": 4.459, "c": 11.852}, "sites": [["Sr", "1a", 0, 0, 0], ["Sr", "1b", 0, 0.5, 0.2874], ["Sr", "1c", 0.5, 0, 0.5044], ["Sr", "1d", 0.5, 0.5, 0.7782], ["Cu", "1a", 0, 0, 0.695], ["Cu", "1b", 0, 0.5, 0.5873], ["Cu", "1c", 0.5, 0, 0.1979], ["Zn", "1d", 0.5, 0.5, 0.0869]]}}, "values": {"formation_energy_eV_per_atom": -0.074, "energy_above_hull_meV_per_atom": 34, "cohesive_energy_eV_per_atom": 2.62, "band_gap_eV": 0.0, "states_at_fermi_level_per_eV_per_atom": 0.6, "unenhanced_sommerfeld_coefficient_mJ_per_K2_per_mol_of_atoms": 1.41, "density_g_per_cm3": 4.33, "volume_Å3_per_atom": 29.08, "magnetic_order": "none", "dimensions_of_bonding": 3, "is_polar": true, "nearest_neighbours_Å": {"Cu–Cu": 2.49, "Cu–Zn": 2.53, "Sr–Cu": 3.13, "Sr–Zn": 3.22}, "neighbours": {"Sr1": "3 Cu (2 at 3.20 and 1 at 3.63 Å), 4 Zn at 3.33 Å and 6 Sr (2 at 4.01 and 4 at 4.09 Å)", "Sr2": "2 Zn at 3.22 Å, 5 Cu (4 at 3.34 and 1 at 3.55 Å) and 6 Sr (2 at 4.01 and 4 at 4.05 Å)", "Sr3": "7 Cu (2 at 3.13, 4 at 3.32 and 1 at 3.61 Å) and 6 Sr (2 at 3.89 and 4 at 4.05 Å)", "Sr4": "6 Cu (2 at 3.14 and 4 at 3.32 Å), 1 Zn at 3.64 Å and 6 Sr (2 at 3.89 and 4 at 4.09 Å)", "Cu1 and Cu2": "2 Cu at 2.49 Å (125° apart) and 7 Sr at 3.13 to 3.63 Å", "Cu3": "2 Zn at 2.53 Å (122° apart) and 7 Sr (2 at 3.20, 4 at 3.34 and 1 at 3.61 Å)", "Zn": "2 Cu at 2.53 Å (122° apart) and 7 Sr (2 at 3.22, 4 at 3.33 and 1 at 3.64 Å)"}, "lowest_mixture_of_other_formulas": [{"formula": "SrCu", "space_group": "P6_3/mmc", "share_of_atoms": 0.75, "formation_energy_eV_per_atom": -0.076, "structure_is_from": "the Materials Project"}, {"formula": "SrZn", "space_group": "Pnma", "share_of_atoms": 0.25, "formation_energy_eV_per_atom": -0.201, "structure_is_from": "the Materials Project"}], "energy_above_that_mixture_meV_per_atom": 34}, "notes_on_the_results": {"notes": ["The relaxed crystal is itself among the listed phases, one from Alexandria.", "No lower state came from starting with parallel or opposed spins."]}, "run_times": {"relaxation_and_ground_state": ["The learned potential PET-MAD, first guess at the structure, which DFT may not use (8 atoms): 17 s on 4 vCPUs (AMD EPYC).", "r²SCAN single point, 11 runs (8 atoms): from 13 s (128 k-points, light settings) to 81 s (128 k-points, spin-polarised, light settings) on 4 vCPUs (AMD EPYC), summing to 9.9 min.", "r²SCAN relaxation (8 atoms, 168 k-points, 7 steps): 21 s on 16 vCPUs (AMD EPYC).", "r²SCAN single point with band energies (8 atoms, 196 k-points, bands at 186 k-points): 14 s on 16 vCPUs (AMD EPYC).", "Together these used 50 vCPU-minutes."]}}